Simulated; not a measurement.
{"material": "amorphous Zn₇₇W₁₄Ga₉ oxide", "nominal_atomic_percent": {"Ga": 3.87, "O": 56.99, "W": 6.02, "Zn": 33.12}, "how_its_cells_were_made": "The learned potential PET-MAD-S 1.6 cooled 6 melts of about 100 atoms (starting temperature 2100 to 2700 K) at 47 to 59 K/ps, with its pressure corrected to DFT's, to 45% of their starting temperature, and then to 300 K in a few ps. VASP, in r²SCAN+rVV10 without spin, then relaxed each glass's atoms and volume at 0 K. Springs kept the hot anions from pairing. So fast a quench leaves more disorder than a real glass has, and the composition may really crystallise or unmix.", "cell": "Number 2 of 6. One cell's values scatter about the glass's.", "atoms_in_the_cell": {"Ga": 4, "O": 57, "W": 6, "Zn": 33}, "structure": {"method": "A learned potential's quench, last relaxed in r²SCAN+rVV10 by our DFT code.", "cubic_cell_side_angstrom": 10.658, "positions_angstrom": {"Ga": [[5.71, 2.34, 1.21], [9.8, 3.36, 8.23], [0.04, 6.75, 10.65], [6.28, 5.3, 7.25]], "O": [[9.36, 0.03, 5.82], [3.3, 8.64, 8.54], [9.67, 9.87, 0.2], [1.87, 9.49, 5.82], [6.52, 6.56, 8.56], [9.48, 2.15, 0.95], [3.74, 0.86, 5.27], [2.95, 7.2, 2.11], [5.45, 5.95, 3.53], [9.32, 3.01, 4.3], [8.49, 5.88, 3.51], [4.11, 9.66, 0.61], [9.54, 6.93, 9.21], [7.19, 0.31, 1.32], [8.43, 3.84, 9.42], [2.98, 3.3, 6.92], [1.27, 8.23, 10.12], [0.67, 4.99, 3.27], [2.54, 10.02, 2.53], [8.06, 0.83, 9.21], [7.08, 3.19, 2.16], [9.61, 0.11, 2.85], [5.67, 8.02, 1.79], [10.11, 5.02, 1.04], [0.13, 7.55, 3.69], [4.75, 4.01, 0.96], [1.63, 2.64, 1.55], [4.19, 6.41, 9.93], [4.5, 8.88, 3.92], [4.78, 5.7, 6.3], [5.65, 1.64, 10.21], [1.13, 1.72, 4.33], [3.79, 1.03, 7.99], [1.61, 5.82, 10.44], [6.83, 0.52, 4.08], [6.71, 8.87, 9.83], [5.89, 2.88, 5.14], [5.02, 8.86, 6.51], [3.32, 3.99, 3.92], [1.96, 6.35, 7.86], [9.74, 7.47, 1.38], [7.75, 5.69, 6.23], [10.29, 4.55, 6.92], [9.02, 2.09, 7.14], [3.01, 3.33, 9.53], [10.26, 7.74, 6.41], [6.59, 0.76, 6.94], [7.18, 5.69, 0.59], [1.99, 0.75, 9.95], [9.99, 10.05, 8.35], [0.61, 2.99, 9.2], [7.49, 8.47, 4.59], [4.35, 1.57, 2.19], [2.61, 6.51, 5.14], [5.76, 3.73, 8.16], [7.83, 9.11, 7.37], [1.13, 1.41, 7.22]], "W": [[8.24, 0.34, 7.48], [8.95, 0.47, 1.24], [10.05, 6.25, 2.73], [3.93, 8.69, 2.19], [2.28, 1.99, 8.52], [2.65, 7.19, 9.32]], "Zn": [[0.2, 9.66, 6.73], [1.19, 7.72, 5.27], [6.01, 9.81, 5.17], [5.8, 10.39, 10.53], [0.32, 2.95, 3.01], [8.67, 8.77, 9.33], [5.05, 1.35, 3.98], [6.75, 7.31, 3.32], [1.13, 3.93, 0.16], [8.01, 5.75, 9.49], [8.49, 3.94, 0.88], [3.3, 3.36, 2.11], [2.14, 0.02, 4.29], [3.47, 10.08, 6.86], [4.59, 4.37, 9.7], [0.67, 10.06, 9.73], [5.1, 4.52, 4.68], [6.05, 5.04, 1.99], [8.49, 10.06, 4.2], [10.36, 1.77, 5.63], [4.34, 7.4, 5.36], [8.99, 4.51, 5.42], [2.88, 5.15, 6.57], [6.98, 2.54, 9.16], [10.55, 6.3, 7.6], [5.0, 2.24, 6.85], [8.36, 7.57, 6.08], [2.55, 5.72, 3.39], [6.03, 7.21, 0.01], [6.02, 8.41, 8.04], [2.62, 2.58, 5.18], [7.51, 2.4, 4.03], [2.69, 0.81, 1.17]]}}, "density": {"method": "The volume that VASP's r²SCAN+rVV10 gave after the learned potential's quench.", "known_error": "It was 4% from the measured density (root mean square) in 45 oxide glasses and dense films.", "g_per_cm3": 6.11}, "thermal_conductivity": {"method": "Calculated by the harmonic theory of Allen and Feldman, in r²SCAN+rVV10 without spin, by our plane-wave PAW DFT code. That relaxed the cell's atoms again at its volume, to 0.003 eV/Å, and found its force constants by perturbation theory, at 500 eV and Γ. They were interpolated to 4×4×4 wavevectors, with the long-ranged forces of the Born charges. A mode's diffusivity sums its couplings to the others by the heat flux, and we gave that sum's delta function a Gaussian's standard deviation of 0.94 meV, which is four spacings of the lower half of the modes. The modes have Bose–Einstein statistics, and the structure is frozen at every temperature. Anharmonicity, the long free paths of sound waves, any electrons' heat and a film's interfaces are left out.", "known_error": "It usually reads low, and it failed its check on films. For about 55 bulk oxide glasses at room temperature, it gave a median 0.8 of the measured value, and 0.65 to 1.1 for eight in ten. About a quarter of those were measured as diffusivities, which we multiplied by our own heat capacities. For 19 oxide and nitride films the median was 0.8 too, but that range was 0.5 to 1.6, and it predicted the changes between one laboratory's films no better than assuming none. In–Zn and In–Ga–Zn oxides read 0.45 to 0.75, and no oxide of Hf or Zr could be checked. Other temperatures are nearly unchecked, and the cold values can be much lower still, as Si₃N₄'s was at 100 K.", "cautions": ["Some of these results are doubtful; see the notes after them."], "at_300_k_w_per_m_k": 0.681, "along_x_y_and_z_at_300_k_w_per_m_k": [0.68, 0.687, 0.677], "by_temperature_w_per_m_k": {"100 K": 0.417, "150 K": 0.525, "200 K": 0.597, "250 K": 0.647, "300 K": 0.681, "400 K": 0.724, "500 K": 0.748, "600 K": 0.762}, "notes_on_the_results": {"cautions": ["In this cell, some interpolated modes away from Γ are imaginary, and are left out."]}}, "dielectric_response": {"method": "Perturbation theory in r²SCAN+rVV10 by our DFT code, on a shifted 2×2×2 mesh, with the ions' part from the harmonic modes at Γ. One soft mode can dominate that part in a cell.", "known_error": "These weren't themselves checked against measurements. In 356 oxide cells both constants were a median 2% above those of a method in VASP, whose static constant erred by about 25% against measured oxides. That one was 1.6 to 1.8 times too high for five of nine films with much La or Zr, and only 0.4 to 0.6 of the four highest measured constants, those of Nb₂O₅, SrTa₂O₆, LaLuO₃ and a bismuth borate.", "electronic_dielectric_constant": 4.13, "static_dielectric_constant": 15.7, "mean_born_charges_e": {"Ga": 2.8, "O": -2.03, "W": 5.33, "Zn": 2.2}}, "run_times": ["r²SCAN+rVV10 relaxation, perturbation theory with a field and Allen–Feldman sums in our DFT code (100 atoms): 641 s on 16 vCPUs (AMD EPYC)."]}